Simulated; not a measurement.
{"material": "amorphous SiO₂/largely crystalline HfO₂ with an oxide layer of Mo, at 10.9×10¹⁴ cations/cm²", "family": "thinner and thicker dipole layers between amorphous silica and largely crystalline hafnia", "design": {"dopant": "Mo", "codopant": null, "share": 50, "cations": 12}, "added_cations_1e14_per_cm2": {"Mo": 10.88}, "method": "Learned potentials made this structure. NEP89 quenched the two films, and PET-MAD relaxed them, and then, with every mass set to 25 u, melted the middle of the stack at 5000 K, held it at 3200 K for 4.5 ps, cooled it to 1400 K in 9 ps and then to 100 K, and relaxed it. r²SCAN at 500 eV (PAW, Γ point, dipole correction) then relaxed it for up to 12 steps, towards 0.12 eV/Å. Atoms tagged 0 stayed where the potentials put them, and those tagged 2 moved as one body. The undoped stacks' and crystalline oxides' values were calculated beforehand in the DFT code, with the same PAW files. A threshold shift is the vacuum step of a blank, which is the same stack with a layer of HfO₂, less this stack's. The blank's layer has as many cations as this one. What HSE06 adds to the blank is taken from a blank with eight. No cell was tested for whether bonds still join the silica to the hafnia.", "check_against_measurements": "At this dose the method failed its check. With La, Al and Y, mean shifts from the blank were 0.37 V off, where predicting no shift gives 0.29, though the three came out in the measured order. From the stack with no layer, which wasn't the check's zero, they were 0.20 V off. The measured values were interpolated or scaled from other doses, and the other elements and quantities are unchecked at this one. No measured shift was compared for Mo.", "limits": "There is no silicon channel, gate metal or fixed charge, and the layer was put at the interface by hand. The potentials have no explicit long-range electrostatics. PET-MAD's energies favour large dipoles more than r²SCAN's do, so it probably exaggerates differences between layers. The slab's free faces can set its gap. The melt's height is fixed by an assumed volume for each oxide, which the added thickness mostly repeats.", "note": "This is one small glass. Its step scatters from glass to glass by 0.6 to 1.2 V, depending on the layer, so only the mean of many is a prediction. A state's shares are as the DFT code divides it among the atoms, and another division would give other shares.", "zero_of_the_shifts": "The blank only adds HfO₂ to HfO₂, which should shift nothing, yet its vacuum step lies 0.41 ± 0.05 V from that of the stack with no layer, for an unknown cause. So the zero of these shifts is unsure by about that much, and those from the blank were mostly more negative than the measured ones.", "threshold_shift_of_all_cells_V": {"mean": -0.455, "standard_error": 0.092, "cells": 126, "mean_from_the_stack_with_no_layer": -0.041}, "r2SCAN": {"vacuum_step_hafnia_less_silica_eV": 0.014, "slab_gap_eV": 1.336, "highest_filled_state_shares": {"O": 0.95, "Si": 0.0, "Hf": 0.05, "Mo": 0.0}, "lowest_empty_state_shares": {"O": 0.38, "Si": 0.03, "Hf": 0.0, "Mo": 0.6}, "threshold_shift_V": -2.561, "largest_force_left_eV_per_angstrom": 0.058, "dopants": {"Mo": {"effective_coordination_number": 3.95, "oxygen_bond_angstrom": 1.785, "share_of_its_oxygens_on_Si": 0.17, "share_of_its_oxygens_on_Hf": 0.45}}, "Si_O_Si_bridges": 44, "oxygens_on_one_Si": 8, "O_O_bonds": 0}, "structure_from_the_learned_potentials": {"cell_angstrom": [10.5, 10.5, 33.0], "elements": "O O Si O O O O Si Si O O Si O O O Si O O Si Si Si O O Si O O O Si O O Si Si O O O O O Si Si O O O Si Si O O Si O O Si O O O O O O O O O Si O Si Si O O O O Si Si O O Si Hf O O O Hf Hf O O O Hf O Hf O Hf Hf O O Hf Hf O O O O Hf O O O O Hf Hf O Hf Hf O O O O O O O O O Hf Hf Hf Hf O O O O O Hf O O Hf O O O O Hf O O O Hf Hf O O O Hf O O O Mo O O O O O O Mo O O O Mo O O O Mo O O O O Mo Mo O O O Mo Mo O O O O O Mo Mo O O O O O O Mo O O O O Mo O O", "tags": "100010111010110001101101111100110011101101010001000101011110010100001000112212121111212222222122211212122112112211121222122111111112122211221221111111111111111111111111111111111111111111111111", "positions_angstrom": [[10.145, 2.634, 10.838], [0.514, 7.755, 8.081], [7.578, 5.099, 6.119], [5.448, 2.96, 7.473], [10.492, 0.124, 11.203], [6.96, 9.418, 5.902], [10.222, 8.208, 11.553], [9.616, 2.873, 12.337], [2.628, 0.57, 9.455], [1.35, 4.02, 5.535], [1.797, 9.473, 12.845], [0.034, 3.964, 6.519], [1.299, 1.452, 9.4], [4.617, 9.354, 12.59], [3.249, 5.728, 5.765], [6.077, 6.374, 8.373], [7.47, 6.648, 5.545], [9.925, 6.171, 9.92], [10.333, 1.233, 10.044], [3.808, 7.034, 6.529], [4.922, 5.067, 10.656], [9.163, 1.605, 13.219], [5.039, 7.69, 5.7], [8.548, 0.217, 13.764], [1.124, 6.131, 11.933], [0.266, 3.702, 13.15], [7.846, 1.336, 10.685], [7.513, 6.666, 13.181], [6.71, 7.757, 7.806], [0.316, 5.029, 7.711], [6.621, 0.593, 9.853], [3.135, 9.391, 11.904], [4.504, 6.445, 7.903], [2.979, 3.756, 7.606], [2.199, 1.885, 14.174], [3.098, 0.176, 10.942], [3.347, 4.486, 14.074], [4.164, 3.02, 8.43], [10.111, 6.617, 11.473], [9.786, 9.68, 13.627], [4.05, 3.232, 5.282], [2.004, 6.114, 9.472], [5.555, 2.891, 5.867], [0.248, 9.511, 12.335], [9.461, 0.794, 8.713], [3.743, 1.508, 8.839], [9.966, 0.881, 7.184], [6.725, 7.736, 12.29], [0.534, 10.145, 6.871], [2.902, 4.169, 6.015], [2.411, 9.718, 8.61], [5.98, 6.086, 9.964], [6.595, 4.036, 5.355], [6.402, 5.545, 13.602], [0.008, 2.388, 6.907], [6.302, 9.673, 10.574], [8.868, 6.164, 12.424], [3.728, 5.738, 11.489], [2.866, 8.061, 11.02], [0.559, 6.25, 8.722], [9.084, 4.483, 5.953], [6.19, 9.253, 12.145], [1.488, 8.949, 7.525], [4.326, 4.008, 9.657], [8.576, 0.774, 6.373], [6.12, 1.372, 5.692], [6.996, 5.216, 7.654], [7.029, 0.372, 6.628], [2.406, 6.524, 10.988], [2.605, 8.134, 6.639], [6.599, 0.377, 8.252], [6.583, 7.89, 6.182], [1.607, 1.892, 22.445], [8.11, 5.117, 24.099], [6.491, 5.489, 27.71], [1.572, 0.241, 25.904], [4.296, 3.846, 23.622], [2.683, 8.988, 26.186], [5.994, 7.491, 22.825], [9.349, 3.739, 25.705], [0.169, 0.512, 21.859], [9.623, 7.959, 18.996], [8.121, 2.208, 20.701], [9.661, 3.802, 23.579], [4.049, 1.991, 27.674], [4.138, 7.067, 23.603], [0.097, 0.237, 27.291], [4.102, 0.242, 25.71], [9.298, 1.99, 27.665], [2.686, 1.99, 26.194], [7.933, 5.488, 26.182], [9.296, 5.493, 27.661], [6.492, 8.984, 27.71], [5.314, 2.077, 23.678], [1.24, 1.989, 27.718], [5.348, 0.235, 27.295], [4.1, 3.738, 25.71], [0.776, 7.429, 22.108], [0.467, 1.632, 19.471], [6.818, 3.736, 25.903], [10.484, 4.652, 20.347], [5.346, 7.236, 27.288], [5.689, 4.121, 11.712], [5.347, 3.737, 27.296], [7.935, 1.988, 26.187], [0.141, 5.618, 23.906], [2.959, 5.461, 24.033], [1.569, 3.739, 25.904], [3.993, 6.597, 19.439], [3.359, 8.931, 24.099], [9.347, 7.237, 25.698], [6.819, 0.237, 25.9], [3.405, 7.96, 21.74], [5.816, 10.31, 22.637], [6.79, 1.697, 22.364], [0.094, 3.738, 27.293], [9.317, 0.497, 20.291], [2.683, 5.49, 26.188], [1.239, 5.491, 27.712], [9.351, 0.242, 25.703], [9.948, 6.481, 20.138], [4.097, 7.236, 25.704], [6.492, 1.985, 27.714], [4.096, 0.278, 23.555], [8.171, 2.061, 23.862], [8.812, 4.514, 21.716], [9.562, 0.224, 23.649], [6.981, 5.664, 20.375], [0.574, 3.563, 21.948], [4.416, 7.215, 14.684], [0.943, 7.246, 17.97], [0.094, 7.238, 27.285], [0.134, 8.98, 24.028], [1.566, 7.239, 25.893], [4.049, 8.986, 27.66], [7.933, 8.987, 26.18], [7.232, 8.898, 22.108], [8.963, 4.096, 19.065], [6.817, 7.238, 25.893], [1.241, 8.985, 27.71], [6.968, 5.641, 22.598], [9.298, 8.989, 27.655], [4.047, 5.491, 27.665], [2.861, 2.07, 24.072], [4.849, 2.043, 19.036], [2.956, 0.492, 21.996], [8.44, 9.031, 20.23], [1.515, 0.455, 17.152], [2.949, 9.387, 19.204], [6.329, 3.356, 18.904], [8.198, 3.634, 12.099], [10.208, 7.31, 23.396], [8.214, 4.634, 15.766], [8.015, 9.28, 24.01], [8.433, 6.608, 17.721], [3.512, 4.842, 20.6], [9.273, 8.912, 17.046], [5.605, 1.291, 20.411], [5.481, 5.201, 16.185], [1.779, 3.502, 14.256], [4.569, 5.596, 21.825], [8.344, 0.696, 18.36], [0.278, 9.63, 19.34], [5.57, 1.731, 10.464], [8.708, 6.21, 16.03], [1.629, 0.382, 18.817], [7.982, 7.262, 14.657], [0.208, 1.981, 23.944], [7.237, 10.124, 13.022], [8.013, 10.151, 16.966], [4.842, 5.589, 14.677], [3.089, 1.479, 19.254], [6.196, 1.97, 13.242], [5.258, 1.258, 17.607], [2.918, 5.81, 16.624], [6.363, 3.683, 21.884], [1.313, 5.728, 17.156], [6.667, 2.591, 11.766], [3.242, 3.401, 21.758], [1.242, 3.813, 15.863], [1.033, 4.546, 18.44], [8.236, 0.211, 22.019], [10.5, 6.139, 15.747], [6.56, 9.313, 17.138], [7.51, 3.988, 20.085], [1.908, 5.482, 20.678], [8.574, 7.232, 22.493], [8.158, 0.486, 15.313], [5.67, 8.747, 20.348], [4.011, 8.235, 20.138], [3.926, 3.86, 19.157], [5.532, 5.355, 24.041]]}, "structure_after_r2SCAN": {"cell_angstrom": [10.5, 10.5, 33.0], "elements": "O O Si O O O O Si Si O O Si O O O Si O O Si Si Si O O Si O O O Si O O Si Si O O O O O Si Si O O O Si Si O O Si O O Si O O O O O O O O O Si O Si Si O O O O Si Si O O Si Hf O O O Hf Hf O O O Hf O Hf O Hf Hf O O Hf Hf O O O O Hf O O O O Hf Hf O Hf Hf O O O O O O O O O Hf Hf Hf Hf O O O O O Hf O O Hf O O O O Hf O O O Hf Hf O O O Hf O O O Mo O O O O O O Mo O O O Mo O O O Mo O O O O Mo Mo O O O Mo Mo O O O O O Mo Mo O O O O O O Mo O O O O Mo O O", "tags": "100010111010110001101101111100110011101101010001000101011110010100001000112212121111212222222122211212122112112211121222122111111112122211221221111111111111111111111111111111111111111111111111", "positions_angstrom": [[10.205, 2.534, 10.978], [0.514, 7.755, 8.081], [7.578, 5.099, 6.119], [5.448, 2.96, 7.473], [10.463, -0.001, 11.181], [6.96, 9.418, 5.902], [10.289, 8.087, 11.524], [9.739, 2.718, 12.512], [2.633, 0.56, 9.47], [1.35, 4.02, 5.535], [1.823, 9.421, 12.819], [0.034, 3.964, 6.519], [1.283, 1.41, 9.449], [4.681, 9.306, 12.548], [3.249, 5.728, 5.765], [6.077, 6.374, 8.373], [7.47, 6.648, 5.545], [9.923, 6.109, 9.897], [10.305, 1.178, 10.093], [3.808, 7.034, 6.529], [4.975, 5.052, 10.658], [9.348, 1.434, 13.406], [5.039, 7.69, 5.7], [8.625, 0.061, 13.871], [1.142, 6.008, 11.904], [0.433, 3.544, 13.264], [7.927, 1.318, 10.679], [7.58, 6.547, 13.256], [6.71, 7.757, 7.806], [0.316, 5.029, 7.711], [6.703, 0.551, 9.876], [3.18, 9.34, 11.9], [4.504, 6.445, 7.903], [2.979, 3.756, 7.606], [2.598, 1.749, 13.856], [3.136, 0.123, 10.931], [3.56, 4.413, 14.007], [4.164, 3.02, 8.43], [10.125, 6.504, 11.462], [9.794, 9.472, 13.604], [4.05, 3.232, 5.282], [2.01, 6.114, 9.452], [5.555, 2.891, 5.867], [0.269, 9.397, 12.315], [9.461, 0.794, 8.713], [3.743, 1.508, 8.839], [9.966, 0.881, 7.184], [6.869, 7.746, 12.455], [0.534, 10.145, 6.871], [2.902, 4.169, 6.015], [2.411, 9.718, 8.61], [5.982, 6.118, 9.961], [6.595, 4.036, 5.355], [6.367, 5.532, 13.64], [0.008, 2.388, 6.907], [6.437, 9.613, 10.602], [8.864, 6.032, 12.372], [3.745, 5.668, 11.469], [2.895, 7.996, 11.039], [0.559, 6.25, 8.722], [9.084, 4.483, 5.953], [6.28, 9.226, 12.188], [1.488, 8.949, 7.525], [4.387, 3.98, 9.661], [8.576, 0.774, 6.373], [6.12, 1.372, 5.692], [6.996, 5.216, 7.654], [7.029, 0.372, 6.628], [2.424, 6.46, 10.982], [2.605, 8.134, 6.639], [6.599, 0.377, 8.252], [6.583, 7.89, 6.182], [2.228, 1.496, 22.451], [8.723, 4.708, 24.151], [7.109, 5.095, 27.764], [2.19, -0.153, 25.958], [4.859, 3.451, 23.705], [3.301, 8.594, 26.24], [6.621, 7.102, 22.862], [9.967, 3.346, 25.759], [0.825, 0.068, 21.932], [10.097, 7.686, 18.944], [8.868, 1.867, 20.798], [10.321, 3.418, 23.664], [4.667, 1.597, 27.728], [4.771, 6.685, 23.651], [0.715, -0.156, 27.345], [4.72, -0.152, 25.764], [9.916, 1.597, 27.719], [3.304, 1.597, 26.248], [8.551, 5.094, 26.236], [9.914, 5.1, 27.715], [7.111, 8.59, 27.764], [5.946, 1.731, 23.655], [1.858, 1.595, 27.772], [5.966, -0.159, 27.349], [4.718, 3.344, 25.764], [1.401, 6.817, 22.218], [1.32, 1.223, 19.639], [7.437, 3.342, 25.957], [11.141, 4.439, 20.485], [5.964, 6.842, 27.342], [5.859, 4.15, 11.646], [5.965, 3.343, 27.35], [8.553, 1.594, 26.241], [0.765, 5.19, 24.103], [3.575, 5.088, 24.059], [2.188, 3.345, 25.958], [4.682, 6.173, 19.426], [4.015, 8.552, 24.121], [9.965, 6.844, 25.752], [7.437, -0.157, 25.954], [4.03, 7.496, 21.755], [6.461, 9.962, 22.65], [7.472, 1.331, 22.412], [0.712, 3.345, 27.347], [10.002, 0.137, 20.36], [3.301, 5.097, 26.242], [1.857, 5.097, 27.766], [9.969, -0.151, 25.757], [10.645, 6.255, 20.048], [4.715, 6.842, 25.758], [7.11, 1.591, 27.768], [4.733, -0.092, 23.58], [8.804, 1.664, 23.92], [9.534, 4.244, 21.8], [10.202, -0.184, 23.713], [7.71, 5.313, 20.423], [1.259, 3.223, 22.021], [4.502, 7.314, 14.633], [1.328, 6.962, 17.691], [0.712, 6.844, 27.339], [0.776, 8.552, 24.043], [2.184, 6.845, 25.947], [4.668, 8.593, 27.714], [8.551, 8.594, 26.234], [7.86, 8.528, 22.176], [9.74, 3.728, 19.198], [7.435, 6.844, 25.947], [1.859, 8.592, 27.764], [7.616, 5.255, 22.645], [9.916, 8.595, 27.709], [4.666, 5.097, 27.719], [3.476, 1.668, 24.104], [5.646, 1.65, 18.927], [3.626, 0.131, 21.996], [9.021, 8.692, 20.277], [2.043, 0.028, 17.176], [3.503, 8.903, 19.218], [7.076, 3.048, 18.903], [8.284, 3.423, 12.348], [10.824, 6.864, 23.513], [8.226, 4.282, 15.921], [8.632, 8.91, 24.062], [8.797, 6.309, 17.764], [4.231, 4.38, 20.602], [9.623, 8.707, 17.028], [6.34, 0.935, 20.338], [5.858, 5.631, 16.272], [2.095, 3.316, 14.169], [5.268, 5.177, 21.797], [8.945, 0.39, 18.487], [0.848, 9.261, 19.301], [5.635, 1.644, 10.529], [8.89, 5.809, 16.087], [2.32, -0.061, 18.82], [8.234, 6.933, 14.729], [0.843, 1.578, 23.976], [7.27, 10.18, 13.056], [8.318, 9.895, 17.15], [4.9, 5.702, 14.88], [3.939, 0.936, 18.922], [6.115, 1.98, 13.268], [6.311, 0.973, 17.508], [3.284, 5.542, 16.318], [7.108, 3.309, 21.846], [1.691, 5.401, 17.014], [6.704, 2.558, 11.822], [3.911, 2.978, 21.77], [1.723, 3.415, 15.853], [1.622, 4.356, 18.393], [8.898, -0.173, 22.067], [10.671, 5.542, 15.774], [7.003, 8.923, 17.569], [8.214, 3.63, 20.141], [2.636, 5.042, 20.632], [9.211, 6.859, 22.573], [8.251, 0.156, 15.431], [6.266, 8.346, 20.408], [4.638, 7.79, 20.154], [4.637, 3.382, 19.144], [6.141, 4.936, 24.047]]}, "run_times": ["melt and quench of 2 cells with the learned potential PET-MAD, 64 runs (192 atoms): 2,609 to 7,186 s each on 4 vCPUs (AMD EPYC, Intel Xeon).", "r²SCAN relaxation, 127 runs (192 atoms): 134 to 1,825 s each on 16 vCPUs (AMD EPYC, Intel Xeon).", "HSE06 single point, 4 runs (192 atoms): 673 to 874 s each on 16 vCPUs (AMD EPYC)."]}